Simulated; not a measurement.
{"formula": "Cs2KYAs2", "space_group": "Ibam", "property": "band gap under pressure", "method": {"name": "r²SCAN+rVV10, from cells of slightly less and more volume with the shape and atoms relaxed, at 0 K", "program": "dft", "known_error": "In our tests of r²SCAN on nine mostly stiff crystals without moments, the gap's dE/d ln V was on average 1.0 eV from the measured one and its dE/dP 7 meV per GPa, though a soft crystal's error per GPa can be many times that."}, "notes": ["The remaining notes are on the crystal's structure and ground state.", "The gap in r²SCAN+rVV10 is typically 20 to 30% too narrow, by our tests."], "caution": "Some of these results are doubtful; see the notes after them.", "values": {"gap_slope_with_pressure_meV_per_GPa": null, "gap_slope_with_log_volume_eV": null, "least_direct_gap_slope_with_log_volume_eV": null, "hydrostatic_bulk_modulus_GPa": 18.9}, "structure": {"cell": {"a": 7.695, "b": 16.24, "c": 7.34}, "sites": [["Cs", "8j", 0.222, 0.1841, 0], ["K", "4a", 0, 0, 0.25], ["Y", "4b", 0.5, 0, 0.25], ["As", "8j", 0.2002, 0.4064, 0]], "relaxed_in": "r²SCAN+rVV10", "starting_structure": "a guess, made by putting other elements into another crystal's structure, and relaxing or resizing it with learned potentials"}, "ground_state": {"method": "r²SCAN+rVV10", "program": "dft", "energy_above_hull_meV_per_atom": 0, "band_gap_eV": 1.63, "magnetic_order": "none"}, "notes_on_the_results": {"notes": ["With 2% less and more volume (steps of 0.02 in ln V), and the shape and atoms relaxed, the pressure changes by +0.40 and −0.36 GPa, which is a bulk modulus of 18.9 GPa. Each 1% of volume changes a by 0.43%, b by 0.31% and c by 0.26%.", "The r²SCAN+rVV10 gap changes by +41 meV when squeezed and by −76 meV when stretched. Those make no single slope. The squeezed side alone gives a dE/d ln V of −2.06 eV and the stretched side −3.79, and neither counts as a result.", "The least direct gap changes by +45 meV when squeezed and by −81 meV when stretched. Those make no single slope. The squeezed side alone gives a dE/d ln V of −2.24 eV and the stretched side −4.04, and neither counts as a result."]}, "run_times": {"this_property": ["r²SCAN+rVV10 relaxation in a fixed cell, 6 runs (12 atoms, 75 k-points): from 9 s (1 step) to 40 s (4 steps) on 16 vCPUs, summing to 2.1 min.", "r²SCAN+rVV10 single point with band energies, 3 runs (12 atoms, bands at 26 k-points): from 7 s to 9 s (both of those: 3×3×3 k-mesh) on 16 vCPUs (Intel Xeon), summing to 24 s.", "Together these used 40 vCPU-minutes."]}}